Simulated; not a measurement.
{"material": "amorphous SiO₂/largely crystalline HfO₂ with an oxide layer of 75% Ti and 25% Li", "family": "dipole layers between amorphous silica and largely crystalline hafnia", "design": {"dopant": "Li", "codopant": "Ti", "share": 75}, "added_cations_1e14_per_cm2": {"Li": 1.81, "Ti": 5.44}, "method": "Learned potentials made this structure. NEP89 quenched the two films, and PET-MAD relaxed them, and then, with every mass set to 25 u, melted the middle of the stack at 5000 K, held it at 3200 K for 4.5 ps, cooled it to 1400 K in 9 ps and then to 100 K, and relaxed it. r²SCAN at 500 eV (PAW, Γ point, dipole correction) then relaxed it for up to 12 steps, towards 0.12 eV/Å. Atoms tagged 0 stayed where the potentials put them, and those tagged 2 moved as one body. The undoped stacks' and crystalline oxides' values were calculated beforehand in the DFT code, with the same PAW files. A threshold shift is the vacuum step of a blank, which is the same stack with a layer of HfO₂, less this stack's.", "check_against_measurements": "This method missed its check: for six elements, differences between mean shifts were 0.32 V off, where 0.25 was allowed and predicting no change gives 0.44. That supports a large change's direction, and not its size. The other quantities are unchecked. No measured shift was compared for Li. Measured with Ti alone, in other stacks: about +0.25 V for 1 nm of its oxide (Maeng et al., Applied Physics Letters 96, 082905, 2010).", "limits": "There is no silicon channel, gate metal or fixed charge, and the layer was put at the interface by hand. The potentials have no explicit long-range electrostatics. PET-MAD's energies favour large dipoles more than r²SCAN's do, so it probably exaggerates differences between layers. The slab's free faces can set its gap. The melt's height is fixed by an assumed volume for each oxide, which the added thickness mostly repeats.", "note": "This is one small glass. Its step scatters from glass to glass by 0.6 to 1.2 V, depending on the layer, so only the mean of many is a prediction. A state's shares are as the DFT code divides it among the atoms, and another division would give other shares.", "zero_of_the_shifts": "The blank only adds HfO₂ to HfO₂, which should shift nothing, yet its vacuum step lies 0.26 ± 0.05 V from that of the stack with no layer, for an unknown cause. So the zero of these shifts is unsure by about that much, and those from the blank were mostly more negative than the measured ones.", "threshold_shift_of_all_cells_V": {"mean": -0.454, "standard_error": 0.077, "cells": 128, "mean_from_the_stack_with_no_layer": -0.189}, "r2SCAN": {"vacuum_step_hafnia_less_silica_eV": -0.156, "slab_gap_eV": 2.217, "highest_filled_state_shares": {"O": 0.95, "Si": 0.0, "Hf": 0.05, "Ti": 0.0, "Li": 0.0}, "lowest_empty_state_shares": {"O": 0.19, "Si": 0.0, "Hf": 0.02, "Ti": 0.79, "Li": 0.0}, "threshold_shift_V": -1.437, "largest_force_left_eV_per_angstrom": 0.058, "dopants": {"Li": {"effective_coordination_number": 3.41, "oxygen_bond_angstrom": 2.017, "share_of_its_oxygens_on_Si": 0.5, "share_of_its_oxygens_on_Hf": 0.5}, "Ti": {"effective_coordination_number": 4.14, "oxygen_bond_angstrom": 1.834, "share_of_its_oxygens_on_Si": 0.32, "share_of_its_oxygens_on_Hf": 0.59}}, "Si_O_Si_bridges": 43, "oxygens_on_one_Si": 10, "O_O_bonds": 0}, "structure_from_the_learned_potentials": {"cell_angstrom": [10.5, 10.5, 29.0], "elements": "O O O Si O O Si O O Si Si Si O O Si Si O Si O Si O Si Si Si O O Si O Si O O O Si Si O O Si O O Si O O Si O O O O O O O O O O Si O Si Si O O Si O O O O O O O O Si O O O O O O O Hf Hf Hf Hf Hf Hf O Hf O Hf O O O O Hf O Hf O O O Hf O O Hf O O O O O O Hf Hf O O O O Hf Hf O O O O O O O O O O Hf O O O O O Hf Hf Hf Hf O Hf O Hf O O O O O Hf O Ti Ti O O Ti Li O Ti O O Ti Li O O O O Ti O O O", "tags": "100100001000001110111101111100100010100001000010111100110001100001110101211222212111111212221122221122111111212121212111212221212211222212121221111111111111111111111", "positions_angstrom": [[0.283, 1.424, 12.481], [1.394, 6.51, 7.718], [8.62, 4.161, 5.461], [0.959, 5.986, 12.752], [8.257, 10.079, 9.0], [5.277, 7.773, 5.932], [3.845, 8.242, 6.5], [9.301, 0.424, 6.899], [4.916, 8.727, 9.998], [4.896, 7.31, 9.211], [1.675, 0.043, 9.086], [8.517, 4.153, 8.589], [9.757, 8.275, 7.632], [2.667, 0.768, 8.049], [8.087, 9.873, 10.615], [7.102, 2.262, 11.255], [5.77, 2.288, 12.22], [6.628, 7.547, 6.786], [4.472, 6.173, 10.291], [1.728, 0.735, 12.233], [4.12, 2.002, 10.225], [7.169, 0.006, 15.016], [4.367, 3.67, 6.503], [5.312, 9.035, 11.502], [9.522, 9.302, 11.118], [10.357, 5.007, 12.038], [8.736, 5.227, 11.642], [0.568, 7.56, 12.406], [2.022, 5.938, 6.336], [6.277, 7.185, 8.353], [6.936, 9.008, 11.408], [3.202, 4.806, 6.369], [3.911, 0.792, 7.039], [8.727, 9.536, 7.55], [6.55, 2.658, 9.786], [3.847, 7.892, 8.104], [9.955, 7.753, 11.23], [3.892, 2.138, 6.081], [4.679, 3.568, 8.093], [0.535, 7.675, 8.439], [0.061, 2.708, 6.629], [8.355, 3.067, 11.923], [7.195, 4.681, 6.131], [7.486, 8.92, 6.719], [1.434, 8.998, 8.682], [0.747, 5.16, 5.619], [8.115, 9.178, 15.114], [3.81, 9.864, 6.258], [0.111, 7.145, 9.885], [7.827, 0.832, 11.199], [5.934, 3.591, 15.172], [2.977, 1.785, 12.502], [7.202, 4.192, 7.669], [10.064, 4.243, 6.28], [8.66, 6.87, 11.514], [4.092, 6.288, 11.902], [5.148, 2.332, 9.021], [7.341, 6.294, 6.07], [0.371, 0.977, 8.885], [4.39, 1.534, 11.755], [1.949, 0.109, 10.724], [2.702, 7.331, 5.746], [9.688, 4.899, 7.732], [8.979, 2.593, 8.705], [5.714, 4.137, 5.653], [2.511, 5.982, 12.169], [4.951, 5.329, 12.83], [8.388, 4.795, 10.081], [9.943, 1.676, 7.754], [4.47, 7.867, 12.348], [5.21, 1.019, 8.035], [4.723, 10.456, 11.936], [10.102, 0.86, 23.539], [4.902, 9.911, 17.817], [9.632, 2.423, 17.388], [1.353, 3.253, 21.523], [3.105, 4.67, 22.005], [1.353, 2.007, 23.111], [8.359, 7.252, 23.114], [1.488, 8.203, 19.291], [6.605, 4.671, 22.004], [8.232, 3.487, 19.167], [1.89, 10.11, 13.426], [8.524, 8.268, 19.424], [8.887, 9.736, 17.741], [4.554, 8.935, 15.96], [6.679, 9.708, 19.832], [8.364, 8.501, 21.532], [3.435, 5.01, 15.583], [1.354, 5.78, 21.724], [10.106, 9.916, 22.017], [1.356, 8.502, 21.531], [1.351, 3.812, 19.036], [7.016, 0.79, 16.42], [10.109, 8.548, 23.494], [3.104, 8.55, 23.487], [8.354, 2.005, 23.109], [3.102, 3.303, 23.48], [8.506, 7.277, 17.303], [6.744, 6.153, 17.396], [10.103, 3.301, 23.485], [4.854, 0.532, 21.721], [1.29, 9.918, 17.957], [3.155, 10.442, 16.187], [8.007, 4.634, 17.545], [10.175, 7.305, 19.588], [4.905, 8.298, 19.32], [2.032, 6.369, 15.9], [4.856, 5.784, 21.716], [2.995, 7.985, 15.085], [6.602, 3.301, 23.475], [3.096, 4.339, 19.798], [3.102, 9.918, 22.013], [6.538, 0.714, 18.423], [3.109, 6.107, 23.533], [6.598, 4.395, 19.957], [8.356, 0.528, 21.725], [10.077, 4.27, 19.762], [0.852, 1.256, 15.624], [4.742, 1.413, 19.328], [3.104, 0.862, 23.536], [6.721, 7.176, 19.238], [1.352, 0.53, 21.726], [4.852, 3.258, 21.521], [6.604, 9.919, 22.013], [8.364, 1.424, 19.239], [6.606, 6.108, 23.532], [1.142, 4.235, 17.009], [8.36, 3.253, 21.523], [8.357, 5.781, 21.721], [10.195, 0.662, 18.54], [4.903, 3.426, 19.339], [4.853, 2.008, 23.105], [4.857, 7.254, 23.111], [10.105, 6.106, 23.537], [10.106, 4.668, 22.009], [7.983, 0.989, 13.981], [1.356, 7.253, 23.115], [3.624, 2.626, 17.425], [6.607, 8.55, 23.485], [3.116, 9.8, 19.807], [4.855, 8.506, 21.529], [6.602, 0.861, 23.533], [3.115, 0.628, 18.246], [6.485, 2.685, 18.128], [9.249, 2.067, 13.241], [6.306, 5.061, 14.054], [5.725, 9.862, 14.646], [5.078, 7.538, 17.263], [1.565, 10.114, 15.295], [2.551, 8.358, 13.155], [7.728, 5.115, 12.938], [4.496, 3.843, 16.37], [0.914, 5.828, 14.341], [3.261, 7.284, 19.514], [9.231, 8.596, 16.348], [7.366, 2.866, 16.399], [1.417, 1.832, 18.886], [6.505, 6.268, 15.331], [1.46, 7.078, 17.585], [9.649, 3.201, 14.571], [0.188, 2.939, 16.08], [10.053, 9.83, 19.973], [0.388, 8.752, 15.542], [5.106, 4.851, 17.746]]}, "structure_after_r2SCAN": {"cell_angstrom": [10.5, 10.5, 29.0], "elements": "O O O Si O O Si O O Si Si Si O O Si Si O Si O Si O Si Si Si O O Si O Si O O O Si Si O O Si O O Si O O Si O O O O O O O O O O Si O Si Si O O Si O O O O O O O O Si O O O O O O O Hf Hf Hf Hf Hf Hf O Hf O Hf O O O O Hf O Hf O O O Hf O O Hf O O O O O O Hf Hf O O O O Hf Hf O O O O O O O O O O Hf O O O O O Hf Hf Hf Hf O Hf O Hf O O O O O Hf O Ti Ti O O Ti Li O Ti O O Ti Li O O O O Ti O O O", "tags": "100100001000001110111101111100100010100001000010111100110001100001110101211222212111111212221122221122111111212121212111212221212211222212121221111111111111111111111", "positions_angstrom": [[0.462, 1.405, 12.394], [1.394, 6.51, 7.718], [8.62, 4.161, 5.461], [1.081, 5.877, 12.682], [8.257, 10.079, 9.0], [5.277, 7.773, 5.932], [3.845, 8.242, 6.5], [9.301, 0.424, 6.899], [4.931, 8.718, 10.003], [4.896, 7.31, 9.211], [1.675, 0.043, 9.086], [8.517, 4.153, 8.589], [9.757, 8.275, 7.632], [2.667, 0.768, 8.049], [8.138, 9.836, 10.609], [7.173, 2.251, 11.193], [5.874, 2.281, 12.2], [6.628, 7.547, 6.786], [4.482, 6.138, 10.221], [1.879, 0.636, 12.256], [4.16, 1.986, 10.249], [7.692, -0.103, 14.711], [4.367, 3.67, 6.503], [5.389, 8.997, 11.498], [9.569, 9.254, 11.119], [10.494, 4.903, 11.919], [8.852, 5.134, 11.601], [0.663, 7.461, 12.386], [2.022, 5.938, 6.336], [6.277, 7.185, 8.353], [7.004, 8.93, 11.366], [3.202, 4.806, 6.369], [3.911, 0.792, 7.039], [8.727, 9.536, 7.55], [6.567, 2.667, 9.748], [3.847, 7.892, 8.104], [10.008, 7.704, 11.255], [3.892, 2.138, 6.081], [4.679, 3.568, 8.093], [0.535, 7.675, 8.439], [0.061, 2.708, 6.629], [8.487, 3.076, 11.714], [7.195, 4.681, 6.131], [7.486, 8.92, 6.719], [1.434, 8.998, 8.682], [0.747, 5.16, 5.619], [8.809, 9.215, 14.62], [3.81, 9.864, 6.258], [0.124, 7.123, 9.876], [7.825, 0.799, 11.131], [6.27, 3.604, 14.986], [3.101, 1.722, 12.549], [7.202, 4.192, 7.669], [10.064, 4.243, 6.28], [8.746, 6.791, 11.576], [4.201, 6.236, 11.84], [5.148, 2.332, 9.021], [7.341, 6.294, 6.07], [0.371, 0.977, 8.885], [4.498, 1.508, 11.766], [2.033, 0.075, 10.706], [2.702, 7.331, 5.746], [9.688, 4.899, 7.732], [8.979, 2.593, 8.705], [5.714, 4.137, 5.653], [2.635, 5.912, 12.111], [5.183, 5.276, 12.623], [8.395, 4.858, 10.033], [9.943, 1.676, 7.754], [4.56, 7.809, 12.322], [5.21, 1.019, 8.035], [4.831, 10.428, 11.937], [10.725, 0.808, 23.194], [5.488, 9.837, 17.469], [10.231, 2.546, 17.276], [1.975, 3.201, 21.178], [3.728, 4.618, 21.66], [1.975, 1.956, 22.766], [8.981, 7.2, 22.769], [2.051, 8.079, 19.047], [7.227, 4.619, 21.659], [8.849, 3.405, 18.838], [2.006, 10.021, 13.433], [9.083, 8.215, 19.082], [9.522, 9.563, 17.352], [5.076, 8.779, 15.707], [7.286, 9.65, 19.498], [8.987, 8.45, 21.187], [3.909, 5.161, 15.25], [1.977, 5.729, 21.379], [10.728, 9.864, 21.672], [1.979, 8.45, 21.186], [1.941, 3.651, 18.752], [7.611, 0.626, 16.14], [10.731, 8.496, 23.149], [3.727, 8.498, 23.142], [8.976, 1.953, 22.764], [3.725, 3.251, 23.134], [8.899, 7.189, 16.95], [7.181, 6.065, 17.2], [10.726, 3.249, 23.14], [5.476, 0.48, 21.375], [1.96, 9.661, 17.477], [3.746, 10.417, 15.823], [8.487, 4.579, 17.218], [10.696, 7.234, 19.273], [5.426, 8.254, 19.051], [2.329, 6.319, 15.714], [5.478, 5.733, 21.371], [3.347, 7.998, 14.984], [7.224, 3.25, 23.13], [3.682, 4.217, 19.467], [3.725, 9.866, 21.668], [7.113, 0.633, 18.102], [3.732, 6.056, 23.188], [7.198, 4.362, 19.602], [8.979, 0.476, 21.38], [10.692, 4.217, 19.444], [1.115, 0.938, 15.789], [5.309, 1.327, 18.994], [3.726, 0.81, 23.19], [7.266, 7.13, 18.965], [1.974, 0.478, 21.381], [5.474, 3.206, 21.176], [7.226, 9.867, 21.668], [8.985, 1.293, 18.86], [7.228, 6.056, 23.187], [1.797, 4.047, 16.662], [8.982, 3.201, 21.178], [8.979, 5.729, 21.376], [10.759, 0.564, 18.062], [5.508, 3.342, 19.038], [5.475, 1.956, 22.76], [5.48, 7.202, 22.766], [10.727, 6.054, 23.192], [10.728, 4.616, 21.664], [8.252, 1.058, 13.704], [1.978, 7.201, 22.77], [4.119, 2.519, 17.11], [7.229, 8.498, 23.14], [3.699, 9.727, 19.46], [5.478, 8.455, 21.184], [7.224, 0.81, 23.188], [3.733, 0.565, 17.906], [7.085, 2.599, 17.857], [9.49, 2.179, 13.07], [6.479, 5.131, 13.944], [6.285, 9.658, 14.396], [5.481, 7.434, 17.093], [2.053, 9.808, 15.433], [2.626, 8.299, 13.082], [7.98, 4.987, 12.986], [4.802, 3.87, 16.095], [1.107, 5.614, 14.248], [3.83, 7.215, 19.368], [9.693, 8.401, 15.949], [7.809, 2.987, 16.1], [1.991, 1.652, 18.561], [6.767, 6.402, 15.138], [2.079, 6.695, 17.541], [10.012, 3.123, 14.494], [0.714, 2.802, 15.859], [10.756, 9.782, 19.57], [0.935, 8.223, 15.445], [5.559, 4.757, 17.467]]}, "run_times": ["melt and quench of 2 cells with the learned potential PET-MAD, 64 runs (165 atoms): 2,270 to 5,485 s each on 4 vCPUs (AMD EPYC, Intel Xeon).", "r²SCAN relaxation, 128 runs (165 atoms): 124 to 843 s each on 16 vCPUs (AMD EPYC, Intel Xeon).", "HSE06 single point, 4 runs (165 atoms): 485 to 1,230 s each on 16 vCPUs (AMD EPYC, Intel Xeon)."]}